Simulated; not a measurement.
{"formula": "Co3ZnC", "space_group": "Pm-3m", "property": "surface energy and work function", "of": {"face": "(1 1 0)", "termination": "half a plane of Co, with CoZnC at 1.31 Å beneath it as cut"}, "method": {"name": "r²SCAN on a slab", "program": "dft", "known_error": "In our r²SCAN tests on four faces of Fe and Ni, work functions were 0.25 to 1.0 eV too low, and Fe's mean surface energy matched measurement; other magnets' are untested."}, "notes": ["The slab was started in the crystal's magnetic order, and no other was tried at the face.", "The surface stress is rough: in our test on one face of a metal, it went from 0.8 to 1.9 N/m with the mesh and the thickness.", "The moments are sizes, for each element's outermost atoms, however deep those lie. Each is within a sphere whose radius is about 0.4 of its atom's shortest bond, so a change in that bond at the face changes the value by that alone.", "The cut leaves half of one plane on each side, and a face that ends in a whole plane can have very different values.", "The cut breaks 30.7 Co–Co (2.64 to 2.65 Å), 30.7 Co–Zn (2.63 to 2.64 Å) and 10.2 Co–C (1.87 Å) bonds per nm², for the two new faces together.", "The slab is bare and stoichiometric. A learned potential (PET-OMat) chose its cut and starting positions, from which r²SCAN relaxed it. A reconstruction may have been missed, and no other thickness was tried.", "The remaining notes are on the crystal's structure and ground state.", "r²SCAN puts the magnetic metals Cr, Fe and Co too low in energy beside many of their compounds, so one that has been made can seem unstable, most of all where that element is among its competing phases.", "r²SCAN can give a metal moments that are too large, or that the real one lacks, and can choose the wrong order."], "caution": "The crystal's structure or ground state is in some doubt; see the notes after the results.", "values": {"surface_energy_J_per_m2": 2.28, "work_function_eV": 4.47, "tensile_surface_stress_averaged_over_directions_N_per_m": 0.5, "outer_atoms_move_out_from_slab_middle_A": {"Co": -0.18}, "moment_within_spheres_of_topmost_atoms_μB": {"Co": 1.57}, "their_moment_within_spheres_in_the_crystal_μB": {"Co": 1.01}}, "structure": {"cell": {"a": 3.722}, "sites": [["Co", "3c", 0, 0.5, 0.5], ["Zn", "1a", 0, 0, 0], ["C", "1b", 0.5, 0.5, 0.5]], "relaxed_in": "r²SCAN", "starting_structure": "a calculated one from the Materials Project", "slab": {"atoms": 80, "thickness_A": 10.6, "surface_cell": {"a": 9.08, "b": 9.14, "gamma": 109.6}}}, "ground_state": {"method": "r²SCAN", "program": "dft", "energy_above_hull_meV_per_atom": 131, "magnetic_order": "antiferromagnetic"}, "notes_on_the_results": {"notes": ["Another cut of this face gives 2.29 J/m², as the mean of its two sides.", "The remaining notes are on the crystal's structure and ground state.", "In its magnetic order, a distortion strains the crystal by up to 0.5%, which is averaged out in the structure that is given."]}, "run_times": {"this_property": ["The learned potential PET-OMat, first guess at the structure, which DFT may not use (20 atoms): 8 s on 4 vCPUs (Intel Xeon).", "The learned potential PET-OMat, screening and relaxations of candidate slabs, 3 runs (at most 96 atoms): from 48 s (1 face) to 60 s (3 faces) on 16 vCPUs (AMD EPYC), summing to 2.7 min.", "r²SCAN relaxation in a fixed cell, 5 runs (spin-polarised, cell with vacuum): from 71 s (40 atoms, 49 k-points, 6 steps) to 7.8 min (80 atoms, 16 k-points, 6 steps) on 16 vCPUs (AMD EPYC), summing to 23 min.", "r²SCAN single point, 9 runs (spin-polarised): from 60 s (20 atoms, 968 k-points) to 7.9 min (80 atoms, 36 k-points, cell with vacuum) on 16 vCPUs (AMD EPYC), summing to 41 min.", "Together these used 18 vCPU-hours.", "These runs were for 5 cuts of its faces together."]}}